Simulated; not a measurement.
{"material": "amorphous La₇₆Sc₂₄ oxide", "family": "amorphous high-κ oxides", "design": {"base": "La", "second": "Sc", "second_percent": 24, "third": null, "third_percent": 0, "fourth": null, "fourth_percent": 0, "nitrogen": 0}, "nominal_atomic_percent": {"La": 30.4, "O": 60.0, "Sc": 9.6}, "method": "One cell of this glass, which learned potentials quenched from the melt and DFT then relaxed. One cell's values scatter about the glass's. Springs kept the hot anions from pairing. So fast a quench leaves more disorder than a real glass has, and the composition may really crystallise or unmix. VASP then calculated the cells in r²SCAN+rVV10 at one k-point, without spin. A cell counts as relaxed if no force is over 0.15 eV/Å. A learned potential proposes how the ions follow a strain or a field, and directions in which it slides are pinned. That can leave one cell's modulus a fifth too high. The moduli are Voigt's averages, an upper bound. Neighbours are counted within 1.32 times the cation's usual distance to its three nearest anions, and their means are over the cations. The mean bond length averages each kind of bond's median. The formation energy is from the elements' crystals and molecules, whose runs had their own cutoff and k-meshes, with no correction. The electrons' responses are plain r²SCAN's. The spectrum is of independent electrons on a finer mesh, with the empty bands raised by HSE06's shift. Tauc's line is fitted where α is 30,000 to 200,000 per cm, and no gap is given where it ends well below the cells' lowest transitions. The index is at 633 nm, from ε∞ in a finite field, with that spectrum's dispersion.", "check_against_measurements": {"summary": "Against measurements on dense films and bulk glasses of oxides and oxynitrides, this method's mean error, and its root-mean-square error in a change, were: density 1% low and 5% (45 cases); Young's modulus 18% low and 21% (29 cases); index 1% high and 3% (34 cases); dielectric constant κ 3% low and 37% (76 cases); Tauc gap 13% low and 23% (31 cases, and 1 with no value). Over amorphous materials of all sorts, they were 1% high and 2% for 50 bond lengths, and 1% high and 13% for 53 coordination numbers. No formation energy or thermal conductivity was compared.", "properties": {"density": {"bar": "met", "least_change_taken_as_resolved": "12%"}, "Young's modulus": {"bar": "missed, with an error in a change of 21% (23% among films), against a bar of 11% and 64% for predicting no change", "least_change_taken_as_resolved": "26%"}, "refractive index": {"bar": "missed, with an error in a change of 4.1% among films, against a bar of 3.5% and 19% for predicting no change", "least_change_taken_as_resolved": "7%"}, "dielectric constant κ": {"bar": "missed, with an error in a change of 37% (45% among films), against a bar of 15% and 90% for predicting no change", "least_change_taken_as_resolved": "57%"}, "Tauc gap": {"bar": "missed, with an error in a change of 23%, against a bar of 9% and 39% for predicting no change", "least_change_taken_as_resolved": "26%"}, "mean bond length": {"bar": "missed, with an error in a change of 2.7% among films, against a bar of 2% and 22% for predicting no change", "least_change_taken_as_resolved": "4%"}, "mean coordination number": {"bar": "missed, with an error in a change of 13% (15% among films), against a bar of 10% and 69% for predicting no change", "least_change_taken_as_resolved": "17%"}}}, "known_limit": "In the comparison with measurements, five of nine films with much La or Zr had a calculated κ of 1.6 to 1.8 times the measured one, though two of LaLuO₃ had a third too little. So a rise in κ that comes from adding either may not be real.", "atoms_in_the_cell": {"La": 31, "O": 60, "Sc": 9}, "density_g_per_cm3": 5.795, "youngs_modulus_gpa": 72.92, "mean_coordination": 6.175, "mean_bond_length_angstrom": 2.387, "formation_energy_ev_per_atom": -3.678, "static_dielectric_constant": 24.285, "refractive_index": 2.083, "tauc_gap_ev": 5.002, "bulk_modulus_gpa": 81.221, "shear_modulus_gpa": 27.0, "electronic_dielectric_constant": 4.199, "hse06_gap_between_levels_at_gamma_ev": 4.684, "failures": [], "structure_from_the_learned_potential": {"cubic_cell_side_angstrom": 11.74, "positions_angstrom": {"La": [[7.87, 10.692, 3.589], [9.749, 0.247, 0.923], [7.609, 10.95, 9.09], [8.122, 5.333, 5.738], [2.762, 7.658, 9.206], [1.905, 10.458, 11.667], [5.544, 5.234, 11.518], [2.918, 6.313, 5.373], [1.539, 9.789, 6.139], [11.308, 0.742, 9.415], [5.316, 8.501, 6.608], [0.724, 0.294, 3.179], [7.693, 2.605, 10.586], [3.095, 3.144, 1.7], [1.984, 4.152, 8.815], [11.116, 9.198, 9.015], [4.408, 0.016, 4.043], [0.351, 6.786, 0.218], [0.377, 4.27, 3.763], [0.031, 3.123, 0.103], [5.479, 11.732, 0.629], [5.598, 7.857, 2.983], [3.739, 11.286, 8.73], [6.516, 2.006, 6.813], [9.15, 5.04, 1.818], [9.383, 5.581, 9.487], [8.599, 8.574, 0.152], [2.482, 2.383, 5.879], [9.136, 2.397, 4.055], [10.825, 8.301, 3.447], [9.941, 11.652, 6.12]], "O": [[2.803, 10.996, 2.316], [3.933, 8.31, 1.388], [9.837, 1.891, 11.001], [6.937, 8.814, 4.87], [3.158, 4.279, 4.427], [0.34, 0.548, 0.74], [5.272, 6.181, 4.573], [4.945, 4.409, 2.139], [10.014, 7.124, 1.563], [6.235, 1.28, 9.275], [3.289, 9.313, 7.52], [5.869, 10.512, 7.64], [0.972, 8.554, 10.553], [3.222, 1.924, 8.209], [11.647, 2.97, 8.88], [7.105, 3.64, 3.649], [1.245, 4.745, 6.51], [0.816, 9.792, 3.996], [9.935, 7.579, 10.232], [9.816, 4.785, 4.104], [9.208, 9.819, 1.895], [1.14, 4.712, 1.618], [2.417, 0.131, 5.297], [11.655, 10.953, 7.34], [4.731, 2.08, 5.275], [10.511, 3.044, 2.108], [9.719, 10.628, 10.541], [9.534, 9.71, 4.915], [8.541, 3.14, 6.301], [5.776, 10.368, 2.599], [3.776, 0.441, 10.928], [1.721, 2.29, 3.417], [0.649, 6.642, 4.52], [0.659, 7.781, 7.419], [4.834, 1.528, 2.384], [7.177, 7.036, 7.256], [1.389, 11.106, 9.561], [5.989, 4.302, 6.566], [7.458, 4.124, 0.645], [5.399, 2.681, 11.688], [10.135, 5.085, 7.367], [10.058, 0.351, 3.409], [6.616, 7.298, 0.808], [5.018, 7.011, 10.09], [4.033, 6.495, 7.435], [6.652, 9.911, 11.083], [2.427, 3.025, 11.08], [1.513, 5.838, 10.138], [7.518, 1.201, 1.201], [9.791, 7.166, 5.649], [4.469, 4.277, 9.414], [7.205, 4.785, 9.582], [9.394, 1.2, 8.046], [9.013, 9.789, 7.668], [7.604, 0.656, 5.176], [10.352, 4.913, 11.458], [11.181, 2.215, 5.585], [0.906, 8.558, 1.653], [3.601, 8.622, 4.464], [3.743, 9.491, 10.416]], "Sc": [[5.158, 8.496, 11.411], [5.628, 5.454, 8.222], [10.374, 3.042, 7.21], [8.508, 8.525, 6.22], [6.366, 2.86, 1.886], [5.189, 4.194, 4.382], [2.475, 9.069, 2.758], [11.511, 6.313, 6.385], [4.139, 2.333, 10.148]]}}, "structure_relaxed_by_dft": {"cubic_cell_side_angstrom": 11.756, "positions_angstrom": {"La": [[7.878, 10.696, 3.596], [9.763, 0.239, 0.923], [7.623, 10.965, 9.104], [8.117, 5.353, 5.734], [2.768, 7.695, 9.225], [1.916, 10.491, 11.676], [5.559, 5.245, 11.523], [2.927, 6.313, 5.389], [1.535, 9.78, 6.142], [11.318, 0.755, 9.406], [5.336, 8.505, 6.617], [0.719, 0.321, 3.2], [7.706, 2.593, 10.605], [3.116, 3.172, 1.695], [1.992, 4.179, 8.833], [11.134, 9.216, 9.042], [4.398, 0.034, 4.037], [0.342, 6.793, 0.203], [0.388, 4.292, 3.758], [0.045, 3.107, 0.11], [5.473, 11.749, 0.632], [5.577, 7.868, 2.985], [3.756, 11.31, 8.734], [6.549, 1.998, 6.828], [9.183, 5.019, 1.805], [9.389, 5.58, 9.493], [8.612, 8.582, 0.155], [2.495, 2.381, 5.9], [9.152, 2.401, 4.066], [10.843, 8.306, 3.454], [9.959, 11.659, 6.13]], "O": [[2.782, 11.022, 2.316], [3.933, 8.373, 1.377], [9.851, 1.874, 11.005], [6.949, 8.8, 4.862], [3.191, 4.283, 4.452], [0.34, 0.545, 0.763], [5.325, 6.188, 4.596], [4.965, 4.432, 2.145], [10.002, 7.12, 1.584], [6.244, 1.273, 9.298], [3.295, 9.327, 7.515], [5.883, 10.521, 7.652], [0.981, 8.577, 10.587], [3.223, 1.935, 8.226], [11.669, 2.983, 8.874], [7.131, 3.645, 3.637], [1.241, 4.746, 6.514], [0.808, 9.826, 3.993], [9.946, 7.582, 10.242], [9.844, 4.816, 4.105], [9.219, 9.827, 1.895], [1.128, 4.726, 1.618], [2.425, 0.124, 5.349], [11.664, 10.942, 7.338], [4.749, 2.069, 5.298], [10.55, 3.021, 2.127], [9.723, 10.63, 10.554], [9.54, 9.719, 4.929], [8.562, 3.157, 6.302], [5.773, 10.388, 2.612], [3.775, 0.451, 10.944], [1.755, 2.308, 3.413], [0.662, 6.677, 4.548], [0.653, 7.773, 7.456], [4.851, 1.551, 2.391], [7.175, 7.045, 7.272], [1.383, 11.133, 9.563], [5.992, 4.296, 6.571], [7.469, 4.129, 0.633], [5.38, 2.701, 11.711], [10.155, 5.091, 7.376], [10.053, 0.344, 3.409], [6.612, 7.315, 0.809], [5.028, 7.036, 10.1], [4.023, 6.489, 7.449], [6.663, 9.945, 11.108], [2.424, 3.034, 11.098], [1.54, 5.863, 10.16], [7.525, 1.21, 1.182], [9.804, 7.177, 5.672], [4.462, 4.289, 9.424], [7.212, 4.778, 9.58], [9.388, 1.226, 8.051], [9.021, 9.802, 7.688], [7.619, 0.645, 5.191], [10.373, 4.892, 11.459], [11.201, 2.207, 5.588], [0.905, 8.512, 1.689], [3.584, 8.61, 4.457], [3.763, 9.528, 10.431]], "Sc": [[5.174, 8.52, 11.423], [5.629, 5.456, 8.229], [10.397, 3.053, 7.21], [8.526, 8.54, 6.23], [6.372, 2.874, 1.88], [5.216, 4.194, 4.403], [2.46, 9.085, 2.762], [11.531, 6.322, 6.397], [4.135, 2.344, 10.161]]}}, "run_times": ["melt and quench on the learned potential PET-MAD-S 1.6 (with VASP's single points, to correct its pressure), 6 runs (100 atoms): 10,311 to 14,834 s each on 4 vCPUs (AMD EPYC).", "r²SCAN+rVV10 relaxation in VASP, 6 runs (100 atoms): 632 to 3,526 s each on 16 vCPUs (AMD EPYC, Intel Xeon).", "r²SCAN response to a field in VASP, 4 runs (100 atoms): 4,685 to 7,637 s each on 16 vCPUs (AMD EPYC).", "r²SCAN+rVV10 force constants in VASP, 4 runs (100 atoms): 1,072 to 3,645 s each on 16 vCPUs (AMD EPYC, Intel Xeon).", "r²SCAN+rVV10 elastic constants in VASP, 5 runs (100 atoms): 2,301 to 4,936 s each on 16 vCPUs (AMD EPYC, Intel Xeon).", "HSE06 levels in VASP, 4 runs (100 atoms): 422 to 668 s each on 16 vCPUs (AMD EPYC, Intel Xeon).", "r²SCAN optical spectrum in VASP, 4 runs (100 atoms): 1,412 to 2,537 s each on 16 vCPUs (AMD EPYC, Intel Xeon).", "r²SCAN+rVV10 elastic constants in VASP, with no result: 4,605 s on 16 vCPUs (AMD EPYC)."]}